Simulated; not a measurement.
{"material": "amorphous SiO₂/largely crystalline HfO₂ with an oxide layer of 50% Bi and 50% Ca", "family": "dipole layers between amorphous silica and largely crystalline hafnia", "design": {"dopant": "Ca", "codopant": "Bi", "share": 50}, "added_cations_1e14_per_cm2": {"Bi": 3.63, "Ca": 3.63}, "method": "Learned potentials made this structure. NEP89 quenched the two films, and PET-MAD relaxed them, and then, with every mass set to 25 u, melted the middle of the stack at 5000 K, held it at 3200 K for 4.5 ps, cooled it to 1400 K in 9 ps and then to 100 K, and relaxed it. r²SCAN at 500 eV (PAW, Γ point, dipole correction) then relaxed it for up to 12 steps, towards 0.12 eV/Å. Atoms tagged 0 stayed where the potentials put them, and those tagged 2 moved as one body. The undoped stacks' and crystalline oxides' values were calculated beforehand in the DFT code, with the same PAW files. A threshold shift is the vacuum step of a blank, which is the same stack with a layer of HfO₂, less this stack's.", "check_against_measurements": "This method missed its check: for six elements, differences between mean shifts were 0.32 V off, where 0.25 was allowed and predicting no change gives 0.44. That supports a large change's direction, and not its size. The other quantities are unchecked. No measured shift was compared for Bi. No measured shift was compared for Ca.", "limits": "There is no silicon channel, gate metal or fixed charge, and the layer was put at the interface by hand. The potentials have no explicit long-range electrostatics. PET-MAD's energies favour large dipoles more than r²SCAN's do, so it probably exaggerates differences between layers. The slab's free faces can set its gap. The melt's height is fixed by an assumed volume for each oxide, which the added thickness mostly repeats.", "note": "This is one small glass. Its step scatters from glass to glass by 0.6 to 1.2 V, depending on the layer, so only the mean of many is a prediction. A state's shares are as the DFT code divides it among the atoms, and another division would give other shares.", "zero_of_the_shifts": "The blank only adds HfO₂ to HfO₂, which should shift nothing, yet its vacuum step lies 0.26 ± 0.05 V from that of the stack with no layer, for an unknown cause. So the zero of these shifts is unsure by about that much, and those from the blank were mostly more negative than the measured ones.", "threshold_shift_of_all_cells_V": {"mean": -0.897, "standard_error": 0.081, "cells": 127, "mean_from_the_stack_with_no_layer": -0.626}, "r2SCAN": {"vacuum_step_hafnia_less_silica_eV": 0.386, "slab_gap_eV": 3.057, "highest_filled_state_shares": {"O": 0.95, "Si": 0.0, "Hf": 0.05, "Ca": 0.0, "Bi": 0.0}, "lowest_empty_state_shares": {"O": 0.48, "Si": 0.03, "Hf": 0.02, "Ca": 0.01, "Bi": 0.45}, "threshold_shift_V": -2.063, "largest_force_left_eV_per_angstrom": 0.108, "dopants": {"Bi": {"effective_coordination_number": 3.86, "oxygen_bond_angstrom": 2.215, "share_of_its_oxygens_on_Si": 0.53, "share_of_its_oxygens_on_Hf": 0.53}, "Ca": {"effective_coordination_number": 5.32, "oxygen_bond_angstrom": 2.349, "share_of_its_oxygens_on_Si": 0.26, "share_of_its_oxygens_on_Hf": 0.74}}, "Si_O_Si_bridges": 41, "oxygens_on_one_Si": 14, "O_O_bonds": 0}, "structure_from_the_learned_potentials": {"cell_angstrom": [10.5, 10.5, 29.0], "elements": "O O O O Si O O Si Si Si O O Si O O O O Si Si O O O O O Si Si O Si O O O O O Si Si Si O Si Si Si Si O O O O O O Si O O O O O O O O O O Si Si Si O O Si O O Si O O O Si O O O Hf O O Hf O O O Hf O O Hf O Hf Hf O O O O Hf Hf Hf O O O Hf Hf O O O O O O O Hf Hf Hf Hf O O Hf Hf O O O O Hf O O Hf Hf O Hf O Hf O O O Hf O O O O O O Hf O O O O O Ca O O Bi O Ca O O Ca Bi Bi Ca O O O O Bi O", "tags": "010010111110011101101110100110101000000001110010011010100001000001101110212112121222212221121112211222222211111112221111121121121212121222221211111111111111111111", "positions_angstrom": [[6.782, 2.084, 7.427], [9.552, 8.745, 10.456], [2.41, 1.189, 8.224], [6.141, 0.869, 5.187], [9.031, 2.44, 13.739], [6.708, 7.78, 6.455], [5.301, 7.094, 12.326], [10.178, 10.166, 11.06], [9.822, 4.784, 9.568], [5.976, 6.437, 10.987], [5.586, 2.348, 15.023], [4.824, 8.987, 5.308], [7.979, 6.825, 6.874], [4.935, 2.375, 11.836], [4.907, 6.093, 9.801], [0.352, 3.992, 10.536], [10.348, 5.186, 8.109], [2.418, 0.26, 9.623], [8.65, 7.553, 9.809], [9.706, 1.882, 7.829], [1.135, 0.27, 10.626], [1.869, 9.36, 13.839], [9.456, 6.206, 10.356], [5.014, 4.557, 7.624], [5.127, 0.87, 11.158], [10.426, 5.354, 6.493], [1.465, 5.712, 6.042], [0.776, 3.487, 12.046], [2.332, 9.235, 9.102], [2.702, 5.34, 8.319], [8.471, 3.917, 9.5], [10.083, 3.88, 5.937], [9.583, 2.637, 15.231], [9.359, 0.531, 8.664], [7.016, 2.098, 5.814], [4.957, 0.007, 5.915], [5.346, 5.989, 5.365], [6.513, 0.741, 8.284], [1.21, 9.049, 7.947], [5.143, 7.518, 5.975], [9.977, 2.309, 6.283], [7.153, 7.456, 10.443], [10.251, 2.343, 12.617], [0.727, 4.816, 12.982], [9.336, 6.486, 5.998], [7.905, 10.429, 8.302], [3.716, 0.466, 10.518], [2.366, 6.455, 7.192], [0.948, 1.643, 5.948], [5.735, 0.018, 12.339], [6.108, 1.098, 9.832], [7.331, 5.355, 7.063], [9.997, 9.419, 15.188], [8.602, 1.874, 5.474], [3.854, 3.755, 10.036], [1.222, 7.476, 7.738], [6.362, 3.542, 5.414], [3.753, 7.246, 6.838], [2.174, 0.802, 6.628], [5.912, 7.411, 13.854], [5.979, 4.816, 6.344], [10.334, 9.829, 8.223], [5.356, 10.391, 7.513], [4.13, 4.898, 8.94], [1.809, 9.721, 6.6], [7.519, 7.438, 13.726], [3.713, 3.469, 11.649], [3.577, 0.885, 5.808], [9.267, 0.8, 10.273], [6.726, 5.084, 11.503], [0.262, 9.076, 13.829], [8.545, 7.534, 8.193], [7.641, 5.593, 21.986], [9.533, 3.828, 18.566], [2.389, 6.712, 22.283], [2.407, 9.626, 16.84], [5.175, 8.761, 14.394], [9.391, 1.461, 22.284], [9.335, 8.312, 18.068], [7.639, 8.119, 21.794], [2.326, 6.936, 20.132], [4.139, 4.128, 23.383], [4.131, 2.872, 21.8], [5.89, 8.085, 23.746], [2.389, 1.463, 22.284], [7.021, 10.083, 15.953], [5.891, 6.711, 22.278], [4.139, 9.378, 23.381], [2.392, 5.278, 23.813], [6.01, 1.758, 20.065], [9.391, 1.758, 20.176], [0.636, 8.119, 21.797], [3.754, 2.379, 16.033], [7.634, 2.824, 19.713], [0.709, 2.826, 19.507], [5.893, 5.277, 23.807], [0.638, 2.869, 21.802], [4.075, 9.519, 19.045], [3.202, 9.05, 15.227], [5.891, 1.461, 22.283], [9.39, 2.834, 23.755], [2.387, 8.085, 23.752], [5.89, 0.025, 23.81], [2.391, 0.027, 23.811], [4.139, 0.346, 21.991], [7.639, 2.869, 21.799], [5.895, 6.986, 20.167], [7.708, 7.84, 19.504], [5.94, 5.492, 17.436], [8.708, 3.286, 16.869], [2.366, 0.172, 18.558], [2.727, 6.888, 15.197], [0.193, 7.486, 13.41], [0.64, 9.374, 23.382], [7.64, 9.373, 23.38], [9.391, 0.024, 23.811], [1.06, 6.441, 17.613], [0.987, 9.426, 19.261], [7.477, 9.715, 19.317], [6.051, 0.384, 14.378], [9.378, 6.815, 20.164], [7.64, 0.344, 21.993], [2.531, 5.226, 17.121], [4.095, 7.676, 19.634], [9.389, 8.082, 23.749], [0.505, 7.506, 19.176], [4.114, 6.396, 17.988], [7.642, 4.127, 23.379], [6.897, 7.212, 17.72], [9.389, 5.276, 23.809], [2.131, 4.086, 18.759], [0.64, 4.126, 23.386], [2.342, 1.625, 20.142], [5.889, 2.836, 23.751], [7.334, 4.534, 16.132], [0.64, 0.342, 21.991], [0.642, 5.591, 21.993], [2.389, 2.836, 23.756], [9.392, 6.71, 22.28], [4.131, 8.121, 21.797], [6.547, 4.349, 18.933], [4.139, 5.595, 21.992], [0.757, 1.467, 18.082], [2.244, 2.818, 11.888], [9.489, 0.053, 18.59], [3.885, 1.52, 17.78], [3.944, 4.616, 12.734], [7.496, 3.119, 11.135], [5.532, 6.247, 14.972], [9.094, 6.102, 12.778], [4.06, 0.458, 15.066], [7.774, 1.868, 17.831], [4.148, 3.107, 19.516], [6.103, 4.288, 14.164], [8.339, 8.318, 16.049], [5.93, 0.275, 18.215], [2.243, 3.652, 15.853], [4.523, 4.102, 16.866], [8.357, 3.88, 13.161], [7.821, 1.386, 13.617], [2.229, 6.423, 13.222], [10.1, 9.997, 12.632]]}, "structure_after_r2SCAN": {"cell_angstrom": [10.5, 10.5, 29.0], "elements": "O O O O Si O O Si Si Si O O Si O O O O Si Si O O O O O Si Si O Si O O O O O Si Si Si O Si Si Si Si O O O O O O Si O O O O O O O O O O Si Si Si O O Si O O Si O O O Si O O O Hf O O Hf O O O Hf O O Hf O Hf Hf O O O O Hf Hf Hf O O O Hf Hf O O O O O O O Hf Hf Hf Hf O O Hf Hf O O O O Hf O O Hf Hf O Hf O Hf O O O Hf O O O O O O Hf O O O O O Ca O O Bi O Ca O O Ca Bi Bi Ca O O O O Bi O", "tags": "010010111110011101101110100110101000000001110010011010100001000001101110212112121222212221121112211222222211111112221111121121121212121222221211111111111111111111", "positions_angstrom": [[6.782, 2.084, 7.427], [9.538, 8.756, 10.437], [2.41, 1.189, 8.224], [6.141, 0.869, 5.187], [9.175, 2.441, 13.524], [6.708, 7.78, 6.455], [5.309, 7.13, 12.27], [10.17, 10.176, 11.036], [9.858, 4.805, 9.577], [5.97, 6.457, 10.931], [5.958, 2.274, 14.945], [4.824, 8.987, 5.308], [7.979, 6.825, 6.874], [4.945, 2.338, 11.85], [4.854, 6.128, 9.776], [0.511, 4.099, 10.454], [10.348, 5.186, 8.109], [2.428, 0.253, 9.62], [8.632, 7.564, 9.811], [9.706, 1.882, 7.829], [1.128, 0.26, 10.583], [2.034, 9.401, 13.531], [9.442, 6.22, 10.351], [5.014, 4.557, 7.624], [5.145, 0.863, 11.117], [10.426, 5.354, 6.493], [1.465, 5.712, 6.042], [0.89, 3.532, 11.946], [2.349, 9.229, 9.084], [2.702, 5.34, 8.319], [8.563, 3.872, 9.529], [10.083, 3.88, 5.937], [9.791, 2.609, 14.986], [9.359, 0.531, 8.664], [7.016, 2.098, 5.814], [4.957, 0.007, 5.915], [5.346, 5.989, 5.365], [6.513, 0.741, 8.284], [1.21, 9.049, 7.947], [5.143, 7.518, 5.975], [9.977, 2.309, 6.283], [7.104, 7.489, 10.342], [10.368, 2.356, 12.403], [0.86, 4.836, 12.913], [9.336, 6.486, 5.998], [7.905, 10.429, 8.302], [3.721, 0.435, 10.522], [2.366, 6.455, 7.192], [0.948, 1.643, 5.948], [5.882, -0.017, 12.183], [6.07, 1.146, 9.779], [7.331, 5.355, 7.063], [10.326, 9.518, 15.138], [8.602, 1.874, 5.474], [3.943, 3.709, 9.986], [1.222, 7.476, 7.738], [6.362, 3.542, 5.414], [3.753, 7.246, 6.838], [2.174, 0.802, 6.628], [6.116, 7.529, 13.685], [5.979, 4.816, 6.344], [10.334, 9.829, 8.223], [5.356, 10.391, 7.513], [4.13, 4.898, 8.94], [1.809, 9.721, 6.6], [7.678, 7.606, 13.36], [3.771, 3.46, 11.603], [3.577, 0.885, 5.808], [9.261, 0.809, 10.262], [6.724, 5.113, 11.409], [0.442, 9.119, 13.722], [8.545, 7.534, 8.193], [7.937, 5.711, 21.633], [9.834, 3.981, 18.261], [2.685, 6.83, 21.93], [2.69, 9.741, 16.527], [5.393, 8.87, 14.247], [9.687, 1.579, 21.931], [9.598, 8.43, 17.756], [7.935, 8.237, 21.441], [2.612, 7.072, 19.775], [4.435, 4.246, 23.03], [4.427, 2.99, 21.447], [6.186, 8.203, 23.393], [2.685, 1.581, 21.931], [7.331, 10.081, 15.726], [6.187, 6.829, 21.925], [4.434, 9.496, 23.028], [2.688, 5.396, 23.46], [6.3, 1.884, 19.72], [9.688, 1.877, 19.808], [0.932, 8.237, 21.444], [3.976, 2.422, 15.687], [7.918, 2.949, 19.387], [0.998, 2.95, 19.177], [6.188, 5.395, 23.453], [0.933, 2.987, 21.449], [4.362, 9.643, 18.698], [3.41, 9.167, 14.898], [6.186, 1.579, 21.93], [9.686, 2.952, 23.401], [2.683, 8.203, 23.399], [6.185, 0.143, 23.456], [2.686, 0.145, 23.457], [4.435, 0.464, 21.638], [7.935, 2.987, 21.446], [6.188, 7.106, 19.804], [8.002, 8.008, 19.219], [6.204, 5.695, 17.127], [9.004, 3.428, 16.58], [2.641, 0.303, 18.253], [2.981, 6.96, 14.89], [0.325, 7.522, 13.363], [0.935, 9.492, 23.028], [7.936, 9.491, 23.026], [9.686, 0.142, 23.458], [1.305, 6.561, 17.276], [1.248, 9.569, 18.905], [7.774, 9.871, 18.98], [6.319, 0.401, 14.182], [9.669, 6.937, 19.818], [7.936, 0.462, 21.639], [2.768, 5.361, 16.784], [4.384, 7.815, 19.32], [9.685, 8.2, 23.396], [0.799, 7.64, 18.869], [4.376, 6.433, 17.701], [7.937, 4.245, 23.026], [7.185, 7.37, 17.412], [9.685, 5.394, 23.455], [2.442, 4.21, 18.421], [0.936, 4.244, 23.033], [2.638, 1.747, 19.797], [6.185, 2.954, 23.398], [7.683, 4.715, 15.838], [0.936, 0.46, 21.638], [0.938, 5.709, 21.64], [2.684, 2.954, 23.403], [9.688, 6.828, 21.926], [4.427, 8.239, 21.444], [6.773, 4.43, 18.548], [4.435, 5.713, 21.638], [1.071, 1.611, 17.73], [2.317, 2.789, 11.796], [9.768, 0.204, 18.128], [4.163, 1.695, 17.452], [3.952, 4.669, 12.622], [7.468, 3.154, 11.127], [5.89, 6.45, 14.897], [9.234, 6.11, 12.783], [4.218, 0.581, 14.677], [8.071, 2.008, 17.505], [4.438, 3.242, 19.239], [6.158, 4.362, 14.215], [8.635, 8.322, 15.806], [6.223, 0.419, 17.88], [2.471, 3.731, 15.603], [4.895, 4.311, 16.129], [8.467, 3.879, 12.994], [8.006, 1.361, 13.329], [2.371, 6.475, 12.962], [10.132, 10.009, 12.603]]}, "run_times": ["melt and quench of 2 cells with the learned potential PET-MAD, 64 runs (162 atoms): 3,067 to 6,773 s each on 4 vCPUs (AMD EPYC, Intel Xeon).", "r²SCAN relaxation, 128 runs (162 atoms): 112 to 903 s each on 16 vCPUs (AMD EPYC, Intel Xeon).", "HSE06 single point, 4 runs (162 atoms): 463 to 796 s each on 16 vCPUs (AMD EPYC)."]}